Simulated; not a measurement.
{"material": "Cr(110) on Zr-ended Zr₂SnC(0001) (211 MAX structure)", "family": "metal films on conducting carbides and nitrides", "design": {"metal": "Cr(110)", "substrate": "Zr2SnC(0001):Zr"}, "interface": "Cr(110) on Zr-ended Zr₂SnC(0001) (211 MAX structure)", "metal_structure": "bcc", "model": "A clean film on a clean face, at 0 K. It is strained to a common cell with at least six of its atoms to a layer, and never to a smaller one or a multiple of that, even where the two lattices match, so it usually meets the face at many different sites. The work of adhesion is the work to part them, or twice the metal's surface energy if that is less. The contact angle follows from it by the Young–Dupré equation.", "method": "r²SCAN+rVV10 with PAW at 450 eV, in our DFT code. The learned potential PET-MAD searched for the face's reconstruction and the film's placing, and DFT relaxed the lowest that it found, with the ceramic's lower half held and the film's outer layers rigid. There is no dipole correction. Each material's crystal and surface energy, and an insulator's band edges, were calculated once beforehand, and aren't among this design's timed runs.", "check_against_measurements": {"summary": "The work of adhesion was compared with published wetting, mostly read at second hand (Samsonov 1980, Xiao 1996, Nicholas 1998, Frage 2002, and others). Nearly all is of liquid drops, whose works were divided by 0.78, the median ratio of the liquids' measured tensions to the calculated surface energies. Only six pairs on these crystals were scored, too few for a verdict. Changes between Ag, Cu, Co and Ni on TiN were 0.89 J/m² off, against 1.68 for predicting none. The one change of substrate was 2.7 J/m² off, against a single doubtful angle for Co on ZrN, so the least change is supported only for a change of metal. On TiN and TiC, Ag, Cu, Co and Sn came out 0.5 to 1.2 J/m² too high. Pairs that reacted in the laboratory or were disputed were left out, though some are allowed here, such as Co on TiC. The angle was not scored, and the height is unchecked. Those six are all on the rock salt structure. Two that were found later, Cu on Mo₂C and Ag on Ti₂SnC, were missed by 0.1 and 0.2 J/m². The second was calculated to wet fully, so its value is just twice silver's surface energy. The other structures are unchecked, as are films of Sb, Bi and compounds.", "properties": {"work of adhesion": {"bar": "missed, with an error in a change of 1.30 J/m² where at most 0.45 was allowed, on 4 independent changes where 8 were needed", "least_change_taken_as_resolved": "1.5 J/m²"}}}, "warnings": ["This face's ending names its highest atoms, or an ionic crystal's highest cation, which needn't make up its whole outer plane.", "This method makes chromium far too magnetic, with 2.4 to 2.8 μB inside test films and a lattice constant of 2.945 Å in our DFT code, and 2.7 μB and 2.950 Å for the crystal in VASP, against a measured 0.62 μB and 2.884 Å (as quoted by Harris-Lee et al. 2021, arXiv:2103.02532). Held nonmagnetic, in cells of other strains, its surface energy was a quarter higher, and its work to part about 0.1 J/m² higher on three oxides and 1.0 higher on one nitride. So its values needn't be real chromium's.", "The pair was screened for reactions by a potential with no spin, which can miss this metal's."], "work_of_adhesion_J_per_m2": 4.27, "work_to_part_J_per_m2": 4.27, "work_to_part_before_sides_relax_J_per_m2": 4.32, "work_to_part_by_PET_MAD_J_per_m2": 4.31, "given_back_as_sides_relax_J_per_m2": {"film": 0.03, "ceramic": 0.01}, "contact_angle_degrees": 69, "metal_surface_energy_J_per_m2": 3.13, "ceramic_surface_energy_mean_of_both_faces_J_per_m2": 2.14, "first_layer_above_highest_ceramic_atom_angstrom": 2.57, "first_layer_to_nearest_ceramic_atom": {"Cr–Sn": {"least_angstrom": 7.58, "mean_angstrom": 7.59, "film_atoms": 8, "film_atoms_near_the_least": 8, "near_means_within_angstrom": 0.35}, "Cr–Zr": {"least_angstrom": 2.74, "mean_angstrom": 2.86, "film_atoms": 8, "film_atoms_near_the_least": 8, "near_means_within_angstrom": 0.35}, "Cr–C": {"least_angstrom": 3.8, "mean_angstrom": 4.03, "film_atoms": 8, "film_atoms_near_the_least": 8, "near_means_within_angstrom": 0.35}}, "in_the_top_angstrom_of_a_cell_of_the_bare_face": "1 Zr", "area_angstrom2": 49.0, "film_principal_strains": [0.0101, -0.0103], "angle_as_laid_between_film_shortest_in_plane_bond_and_face_shortest_repeat_degrees": 25.3, "k_mesh": [5, 3, 1], "crystals": ["Zr₂SnC is indexed in P63/mmc, with a = 3.366 Å, c = 14.620 Å, as DFT relaxed it. It started from the Materials Project's entry mp-4613, which PET-MAD relaxed first."], "structure_relaxed_by_PET_MAD": {"cell_angstrom": [[-5.048, 2.915, 0.0], [-1.683, -8.744, 0.0], [0.0, 0.0, 31.855]], "elements": ["Sn", "Sn", "Sn", "Sn", "Sn", "Zr", "Zr", "Zr", "Zr", "Zr", "C", "C", "C", "C", "C", "Zr", "Zr", "Zr", "Zr", "Zr", "Sn", "Sn", "Sn", "Sn", "Sn", "Zr", "Zr", "Zr", "Zr", "Zr", "C", "C", "C", "C", "C", "Zr", "Zr", "Zr", "Zr", "Zr", "Cr", "Cr", "Cr", "Cr", "Cr", "Cr", "Cr", "Cr", "Cr", "Cr", "Cr", "Cr", "Cr", "Cr", "Cr", "Cr", "Cr", "Cr", "Cr", "Cr", "Cr", "Cr", "Cr", "Cr", "Cr", "Cr", "Cr", "Cr", "Cr", "Cr", "Cr", "Cr"], "positions_angstrom": [[-1.683, -6.799, 5.5], [-5.049, -0.97, 5.5], [-3.366, -3.885, 5.5], [-5.049, -6.799, 5.5], [-1.683, -0.97, 5.5], [-5.048, -4.858, 8.073], [-3.365, -1.944, 8.073], [-1.683, -4.858, 8.073], [-1.683, 0.971, 8.073], [-5.048, 0.971, 8.073], [-3.366, -5.829, 9.316], [-1.683, -2.914, 9.316], [-5.048, -2.914, 9.316], [-0.0, 0.0, 9.316], [-3.366, 0.0, 9.316], [-1.683, -6.801, 10.563], [-5.048, -0.972, 10.563], [-3.366, -3.886, 10.563], [-3.366, 1.943, 10.563], [-1.683, -0.972, 10.563], [-5.033, -4.873, 12.99], [-3.35, -1.952, 12.991], [-1.665, -4.865, 12.99], [-1.668, 0.959, 12.991], [-5.035, 0.961, 12.992], [-1.668, -6.795, 15.423], [-5.026, -0.973, 15.438], [-3.358, -3.888, 15.422], [-3.351, 1.932, 15.436], [-1.668, -0.973, 15.43], [-3.358, -5.837, 16.624], [-1.667, -2.927, 16.619], [-5.034, -2.91, 16.632], [0.025, 0.002, 16.622], [-3.349, -0.006, 16.644], [-5.039, -4.847, 17.943], [-3.299, -1.961, 17.96], [-1.701, -4.85, 17.948], [-1.631, 0.942, 17.952], [-5.076, 0.988, 17.964], [-6.701, -0.309, 20.38], [-8.806, -3.902, 20.434], [-9.321, 1.103, 20.447], [-6.326, -5.493, 20.4], [-4.208, 0.675, 20.456], [-6.42, -3.046, 20.429], [-6.813, 2.123, 20.356], [-8.869, -1.433, 20.412], [-5.614, 1.44, 22.323], [-7.7, -2.174, 22.327], [-8.129, 2.91, 22.311], [-5.197, -3.678, 22.327], [-5.399, -1.122, 22.316], [-7.507, -4.777, 22.325], [-7.904, 0.364, 22.323], [-10.008, -3.272, 22.327], [-6.656, -0.38, 24.273], [-8.76, -4.024, 24.273], [-9.18, 1.077, 24.273], [-6.236, -5.481, 24.273], [-4.342, 0.712, 24.273], [-6.446, -2.931, 24.273], [-6.866, 2.17, 24.273], [-8.97, -1.473, 24.273], [-5.604, 1.441, 26.355], [-7.708, -2.202, 26.355], [-8.129, 2.898, 26.355], [-5.184, -3.659, 26.355], [-5.394, -1.109, 26.355], [-7.498, -4.752, 26.355], [-7.918, 0.348, 26.355], [-10.022, -3.295, 26.355]]}, "structure_relaxed_by_DFT": {"cell_angstrom": [[-5.048, 2.915, 0.0], [-1.683, -8.744, 0.0], [0.0, 0.0, 31.855]], "elements": ["Sn", "Sn", "Sn", "Sn", "Sn", "Zr", "Zr", "Zr", "Zr", "Zr", "C", "C", "C", "C", "C", "Zr", "Zr", "Zr", "Zr", "Zr", "Sn", "Sn", "Sn", "Sn", "Sn", "Zr", "Zr", "Zr", "Zr", "Zr", "C", "C", "C", "C", "C", "Zr", "Zr", "Zr", "Zr", "Zr", "Cr", "Cr", "Cr", "Cr", "Cr", "Cr", "Cr", "Cr", "Cr", "Cr", "Cr", "Cr", "Cr", "Cr", "Cr", "Cr", "Cr", "Cr", "Cr", "Cr", "Cr", "Cr", "Cr", "Cr", "Cr", "Cr", "Cr", "Cr", "Cr", "Cr", "Cr", "Cr"], "positions_angstrom": [[-1.683, -6.799, 5.5], [-5.049, -0.97, 5.5], [-3.366, -3.885, 5.5], [-5.049, -6.799, 5.5], [-1.683, -0.97, 5.5], [-5.048, -4.858, 8.073], [-3.365, -1.944, 8.073], [-1.683, -4.858, 8.073], [-1.683, 0.971, 8.073], [-5.048, 0.971, 8.073], [-3.366, -5.829, 9.316], [-1.683, -2.914, 9.316], [-5.048, -2.914, 9.316], [-0.0, 0.0, 9.316], [-3.366, 0.0, 9.316], [-1.683, -6.801, 10.563], [-5.048, -0.972, 10.563], [-3.366, -3.886, 10.563], [-3.366, 1.943, 10.563], [-1.683, -0.972, 10.563], [-5.044, -4.863, 12.963], [-3.362, -1.945, 12.966], [-1.678, -4.859, 12.963], [-1.68, 0.966, 12.965], [-5.05, 0.969, 12.965], [-1.678, -6.798, 15.384], [-5.041, -0.97, 15.395], [-3.364, -3.885, 15.385], [-3.363, 1.939, 15.39], [-1.682, -0.972, 15.391], [-3.37, -5.839, 16.612], [-1.678, -2.927, 16.625], [-5.045, -2.908, 16.615], [0.014, 0.01, 16.618], [-3.367, 0.003, 16.629], [-5.043, -4.846, 17.88], [-3.342, -1.958, 17.883], [-1.701, -4.867, 17.88], [-1.663, 0.96, 17.882], [-5.072, 0.991, 17.884], [-6.662, -0.352, 20.412], [-8.787, -3.965, 20.482], [-9.248, 1.089, 20.499], [-6.277, -5.502, 20.428], [-4.292, 0.694, 20.499], [-6.444, -2.984, 20.469], [-6.868, 2.156, 20.397], [-8.931, -1.441, 20.442], [-5.615, 1.444, 22.546], [-7.711, -2.19, 22.554], [-8.131, 2.901, 22.56], [-5.194, -3.664, 22.557], [-5.406, -1.107, 22.56], [-7.507, -4.758, 22.552], [-7.92, 0.355, 22.55], [-10.027, -3.284, 22.557], [-6.663, -0.377, 24.642], [-8.766, -4.02, 24.642], [-9.187, 1.08, 24.642], [-6.242, -5.478, 24.642], [-4.349, 0.716, 24.642], [-6.452, -2.927, 24.642], [-6.873, 2.173, 24.642], [-8.977, -1.47, 24.642], [-5.611, 1.445, 26.724], [-7.715, -2.199, 26.724], [-8.135, 2.902, 26.724], [-5.19, -3.656, 26.724], [-5.401, -1.106, 26.725], [-7.504, -4.749, 26.725], [-7.925, 0.352, 26.725], [-10.028, -3.292, 26.725]]}, "run_times": ["search of a film's placings with PET-MAD (72 atoms): 41 s on 16 vCPUs (AMD EPYC).", "r²SCAN+rVV10 relaxation of a slab in our DFT code, 7 runs (32 to 72 atoms): 21 to 1,011 s each on 16 vCPUs (AMD EPYC, Intel Xeon)."]}